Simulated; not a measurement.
{"formula": "TiCoSi", "space_group": "Pnma", "property": "phonon-limited electrical resistivity", "method": {"name": "An attempt at harmonic phonons and their coupling to each spin's electrons by linear response in PBEsol, without spin–orbit coupling", "program": "dft", "known_error": "It leaves out magnons and disorder of the spins, and in our tests it gave 0.24 to 0.79 times the measured resistivities of seven magnets that are ordered at 300 K, and Fe's current a polarisation of 21%, against 77% measured in a film (arXiv:2412.20531)."}, "notes": ["It's in PBEsol since we don't run r²SCAN's linear response on magnets.", "The remaining notes are on the crystal's structure and ground state.", "r²SCAN can give a metal moments that are too large, or that the real one lacks, and can choose the wrong order."], "caution": "The crystal's structure or ground state is in some doubt; see the notes after the results.", "values": {"resistivity_300K_microohm_cm": null}, "structure": {"cell": {"a": 6.064, "b": 3.732, "c": 6.822}, "sites": [["Ti", "4c", 0.0109, 0.25, 0.1922], ["Co", "4c", 0.1498, 0.25, 0.5626], ["Si", "4c", 0.276, 0.25, 0.8856]], "relaxed_in": "r²SCAN", "starting_structure": "a calculated one from the Materials Project"}, "ground_state": {"method": "r²SCAN", "program": "dft", "energy_above_hull_meV_per_atom": 0, "magnetic_order": "ferromagnetic"}, "notes_on_the_results": {"notes": ["No value is given. PBEsol loses its moments, so the response would be of another state than the ground state's. Either state may be the real one.", "The remaining notes are on the crystal's structure and ground state.", "Learned potentials relaxed some other structures of this formula and put them higher, and DFT didn't calculate them, so one may still be lower."]}, "run_times": {"this_property": ["PBEsol single point, 2 runs (12 atoms): 6 s (60 k-points, spin-polarised) and 23 s (588 k-points) on 4 vCPUs.", "PBEsol single point (12 atoms, 588 k-points, spin-polarised): 22 s on 16 vCPUs (Intel Xeon).", "PBEsol relaxation (12 atoms, 240 k-points, 6 steps): 7 s on 16 vCPUs (AMD EPYC).", "Together these used 9.7 vCPU-minutes."]}}